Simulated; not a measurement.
{"formula": "NaInGa2Cl8", "space_group": "P-3", "property": "effective masses", "method": {"name": "r²SCAN+rVV10 without spin–orbit coupling or phonons, as the bare bands' conductivity masses, averaged over each edge's carriers at 300 K", "program": "The DFT code and BoltzTraP2 26.3.1", "known_error": "We have no test on bands as narrow as its holes', whose masses depend strongly on the functional, and whose real carriers often hop as small polarons, while in our tests the electrons' masses of 12 semiconductors were 8% off HSE06's."}, "notes": ["A carrier's mass is the harmonic mean over directions.", "The distance to the next band is the least at one k-point, among the states within 0.1 eV of the edge.", "Spin–orbit coupling on its heavy atoms can change the masses markedly.", "Coordinates of k are in the reciprocal axes of the conventional cell.", "The remaining notes are on the crystal's structure and ground state.", "The gap of a halide in r²SCAN+rVV10 is typically 25 to 35% too narrow, by our tests."], "caution": "Some of these results are doubtful; see the notes after them.", "structure": {"cell": {"a": 6.297, "c": 9.238}, "sites": [["Na", "1a", 0, 0, 0], ["In", "1b", 0, 0, 0.5], ["Ga", "2d", "1/3", "2/3", 0.2594], ["Cl", "2d", "1/3", "2/3", 0.4952], ["Cl", "6g", 0.001, 0.339, 0.187]], "relaxed_in": "r²SCAN+rVV10", "starting_structure": "a calculated one from the Alexandria database"}, "values": {"electron_mass_mₑ": 1.4, "electron_masses_by_direction_mₑ": {"in the ab plane": 1.0, "along c": 6.8}, "electron_density_of_states_mass_mₑ": 1.4, "effective_density_of_conduction_states_at_300_K_per_cm3": 4.3e+19, "conduction_bottom_at": "A", "distance_to_the_next_conduction_band_eV": 0.28, "hole_mass_mₑ": 5.3, "hole_masses_by_direction_mₑ": {"in the ab plane": 4.3, "along c": 9.8}, "hole_density_of_states_mass_mₑ": 15, "effective_density_of_valence_states_at_300_K_per_cm3": 1.5e+21, "valence_top_at": "near k = (0.42, −0.08, 0.33)", "distance_to_the_next_valence_band_eV": 0.36}, "ground_state": {"method": "r²SCAN+rVV10", "program": "dft", "energy_above_hull_meV_per_atom": 5, "magnetic_order": "none"}, "notes_on_the_results": {"notes": ["HSE06 puts the valence top at M, so the holes' masses may differ from these."]}, "run_times": {"this_property": ["r²SCAN+rVV10 single point with band energies, 5 runs (12 atoms, 36 k-points): from 7 s (bands at 38 k-points) to 53 s (bands at 320 k-points) on 16 vCPUs, summing to 2.0 min.", "r²SCAN+rVV10 single point with band energies (12 atoms, 36 k-points, bands at 1 k-point): 9 s on 4 vCPUs (Intel Xeon).", "BoltzTraP2, band interpolation and Boltzmann transport (12 atoms, 5 bands, 528 irreducible k-points): 4 s on 4 vCPUs (Intel Xeon).", "Together these used 33 vCPU-minutes."]}}